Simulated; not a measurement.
{"formula": "TcH3C2O2Cl2", "space_group": "P-1", "property": "altermagnetism and spin splitting", "method": {"name": "r²SCAN+rVV10", "program": "dft", "known_error": "Its classing of a given order agreed with a second analysis for all 137 antiferromagnets in our tests, so it is as sure as the calculated order and structure."}, "notes": ["The remaining notes are on the crystal's structure and ground state.", "Without a U, the gap in r²SCAN+rVV10 of a compound with moments on an open d shell can be several times too narrow.", "r²SCAN+rVV10 can choose the wrong magnetic order, or give one to a crystal that really has none."], "values": {"is_altermagnet": false, "largest_spin_moment_within_a_sphere_μB": 0.79}, "structure": {"cell": {"a": 6.096, "b": 6.379, "c": 8.077, "alpha": 111.21, "beta": 97, "gamma": 108.58}, "sites": [["Tc", "2i", 0.1638, 0.0239, 0.4586], ["H", "2i", 0.2379, 0.7792, -0.031], ["H", "2i", 0.5219, 0.7583, 0.9555], ["H", "2i", 0.3416, 0.6225, 0.0777], ["C", "2i", 0.2158, 0.432, 0.7895], ["C", "2i", 0.3398, 0.6641, 0.9578], ["O", "2i", 0.0068, 0.6922, 0.2401], ["O", "2i", 0.3324, 0.3535, 0.6783], ["Cl", "2i", 0.135, 0.2025, 0.2613], ["Cl", "2i", 0.355, 0.8554, 0.6101]], "relaxed_in": "r²SCAN+rVV10", "starting_structure": "a measured one from the Crystallography Open Database"}, "ground_state": {"method": "r²SCAN+rVV10", "program": "dft", "energy_above_hull_meV_per_atom": 75, "magnetic_order": "antiferromagnetic"}, "notes_on_the_results": {"notes": ["In the calculated order, spins are opposed in all of the Tc–Tc pairs at 2.15 Å. The real crystal's pattern can be another.", "It isn't an altermagnet, since a translation takes one spin's atoms to the other's, which makes the two spins' bands the same at every k-point. None of the orders that were searched is one."]}}